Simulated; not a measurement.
{"material": "A free film of tetragonal (P4₂/nmc) ZrO2 with (101) faces, 5 layers of cations thick, at its crystal's own lattice, with 4 × (H2O taken up) on each face of the cell", "series": ["A free film of tetragonal (P4₂/nmc) ZrO2 with (101) faces, 5 layers of cations thick, at its crystal's own lattice, with both faces ended alike. What changes is the ending.", "A free film of a compound in the phase tetragonal (P4₂/nmc) with (101) faces, 5 layers of cations thick, at its crystal's own lattice, with 4 × (H2O taken up) on each face of the cell. What changes is the compound.", "A free film of ZrO2 with faces that come from the fluorite cube's {111}, 5 layers of cations thick, at its crystal's own lattice, with 4 × (H2O taken up) on each face of the cell. What changes is the phase and its face.", "A free film of tetragonal (P4₂/nmc) ZrO2 with (101) faces, 5 layers of cations thick, at its crystal's own lattice, with n × (H2O taken up) on each face of the cell. What changes is the number n.", "A free film of tetragonal (P4₂/nmc) ZrO2 with (101) faces, at its crystal's own lattice, with 4 × (H2O taken up) on each face of the cell. What changes is the thickness."], "method": "Plane-wave PAW DFT in VASP 6.6.1, with static nuclei and a 600 eV cutoff, on a neutral periodic film of Zr20O48H16 with 14 Å of vacuum and a dipole correction. It was cut from the crystal's r²SCAN+rVV10 structure (indexed on a cell of 3.595, 3.595 and 5.204 Å at 90.0°, 90.0° and 90.0°), with a face of 7.189 × 7.275 Å at 60.4°. Energies are on a 1×2 k-mesh that is shifted off Γ. Levels are on a 2×2 one with Γ, which can miss a band's edge, and so are HSE06's energies, as differences from r²SCAN+rVV10's. One-shot HSE06 is HSE06's energy and levels on r²SCAN+rVV10's orbitals, without self-consistency. There is no vibrational energy, substrate or electrode. The learned potential PET-MAD, with an electrostatic term of ours, relaxed 723 arrangements of a face on 1 cut of the crystal, with the inside held, and then 48 whole films. It also relaxed 13 starts made from the forms that like films take at another thickness or strain, in a smaller cell or in a like compound. With steps from PET-MAD, r²SCAN+rVV10 relaxed 4 structures, and this is the lowest that keeps the phase. The others ended +0.12, +0.19 and +0.23 eV from it. No larger cell was searched, and no other phase unless this film or a like one fell into it. Every atom was free, with no symmetry. The other functionals' values are single points on that structure and on its crystal's. By our own marks, a film keeps its phase if at most a twentieth of its middle layers' bonds break, as few are new, and as vectors they lie within 0.3 Å of the crystal's on average, and keep 40% of the differences between their lengths. A bond that moves by over 1.2 Å counts as broken.", "known_errors": ["r²SCAN+rVV10's adsorption energies of water, with no vibrations, against 10 heats measured on oxides' powders: 39% off on average (our mark is 25%), and 10 are too large in size; the changes between them are 59% off (mark 50%), and 26 of 33 go the right way. This missed our marks.", "r²SCAN+rVV10's adsorption energies of water and ammonia, with no vibrations, against 6 from thermal desorption off single faces of TiO2 and MgO: 24% off on average (our mark is 25%), and 5 are too large in size; the changes between them are 40% off (mark 50%), and 6 of 6 go the right way. This met our marks.", "r²SCAN+rVV10's surface energies with water, against 7 measured on powders: 62% off on average (our mark is 25%), and 0 are too large in size; the changes between them are 92% off (mark 50%), and 13 of 17 go the right way. This missed our marks.", "The crystals' ionisation energies in HSE06, one-shot or self-consistent, against 9 from photoemission on oxides and GaN: 7% off on average (our mark is 10%), and 3 are too large in size; the changes between them are 71% off (mark 50%), and 24 of 27 go the right way. This missed our marks.", "A search with twice the effort, from another seed, found a lower form, by over 0.02 J/m², in 3 of 34 films with an ending or moved ions that keep their phase. The largest gain was 0.09 J/m², or 8% of their mean surface energy.", "The records give the forms so found, but a film with no such start may have missed as much.", "With hydrogen on the faces, the levels depend on which of several nearly tied arrangements is lowest. In 33 of our first 94 watered films with several forms, those within 0.1 eV of each other differed by over 0.5 eV in the vacuum's step, and by up to 1.9 eV, or 30% of an ionisation energy.", "In PBEsol, Quantum ESPRESSO's energies for each area differ from VASP's by 1.1% on average, in 82 of our bare films.", "On average over the 319 of our bare ZrO2 films that had both, one-shot HSE06 differs from self-consistent HSE06 by 0.2% in the energy for each area, +0.05 eV (+0.6%) in the ionisation energy and +0.12 eV (+2.4%) in the gap."], "thickness_at_the_crystal's_density_nm": 1.48, "r²SCAN+rVV10_phase": "Of the 64 bonds that its middle has as cut, it has broken 0, and it has made 0 new. As vectors they lie 0.04 Å from the crystal's, and have 106% of the differences between their lengths. The coordination there is 6.5. So it keeps its phase.", "energies": {"about": "The film's energy over that of its crystal and the gases, for the area of its two faces, so it's their mean. The cell takes up 8 H2O, as free molecules at 0 K.", "surface_energy_J_per_m2": {"r²SCAN+rVV10": -0.293, "r²SCAN": -0.323, "PBEsol": -0.337, "LDA": -0.65, "one-shot HSE06": -0.175}, "the_compound's_usual_phase": "monoclinic (P2₁/c)", "the_film's_energy_over_that_phase's_crystal_and_the_gases_meV_per_cation": {"r²SCAN+rVV10": -22.4, "r²SCAN": -11.8, "PBEsol": -17.1, "LDA": -129.9, "one-shot HSE06": 46.9}, "its_own_crystal's_part_of_that_meV_per_cation": {"r²SCAN+rVV10": 60.9, "r²SCAN": 79.8, "PBEsol": 78.7, "LDA": 54.7, "one-shot HSE06": 96.6}, "coverage": "8.80 × (H2O taken up) per nm²", "energy_of_the_change_from_the_bare_film_eV": {"for": "each (H2O taken up)", "r²SCAN+rVV10": -1.245, "r²SCAN": -1.108, "PBEsol": -1.084, "LDA": -1.463, "one-shot HSE06": -0.947, "methods_agree_on_the_sign": "yes"}}, "r²SCAN+rVV10_stress": {"about": "The film's stress beyond its crystal's, as the mean of its two faces. It's positive where a face would shrink, and x is along the cell's first axis.", "surface_stress_N_per_m": {"xx": -1.37, "yy": 0.94, "xy": 0.01}}, "levels_eV": {"the_top's_vacuum_over_the_bottom's": {"r²SCAN+rVV10": 0.0, "r²SCAN": 0.0, "PBEsol": 0.0, "LDA": 0.0}, "about_the_edges": "Against the vacuum beside each face. The film's own edges are its last filled and first empty levels, wherever in the film they lie. The crystal's edges are those of the bulk, placed by the mean potential at the middle layers' cations, so they leave out surface states and confinement.", "the_film's_own_edges": {"r²SCAN+rVV10": {"top": {"ionisation_energy": 5.93, "electron_affinity": 1.16}, "bottom": {"ionisation_energy": 5.92, "electron_affinity": 1.16}, "gap": 4.77}, "one-shot HSE06": {"top": {"ionisation_energy": 6.66, "electron_affinity": 0.94}, "bottom": {"ionisation_energy": 6.66, "electron_affinity": 0.94}, "gap": 5.72}}, "the_crystal's_edges": {"r²SCAN+rVV10": {"top": {"ionisation_energy": 5.87, "electron_affinity": 1.28}, "bottom": {"ionisation_energy": 5.87, "electron_affinity": 1.28}, "gap": 4.59}, "one-shot HSE06": {"top": {"ionisation_energy": 6.59, "electron_affinity": 0.8}, "bottom": {"ionisation_energy": 6.59, "electron_affinity": 0.8}, "gap": 5.79}}, "change_in_the_crystal's_ionisation_energy_from_the_bare_film_as_the_faces'_mean": {"r²SCAN+rVV10": -1.71, "one-shot HSE06": -1.71, "methods_agree_on_the_sign": "yes"}}, "r²SCAN+rVV10_structure": {"about": "Coordinations are Hoppe's effective ones, with their weighted bond lengths. An anion's charge is Bader's, with its hydrogens'. A face's anions are those down to 1.2 Å under its outer layer of cations.", "space_group_within_0.05_A": "P2_1/m", "its_cut_leaves_two_like_faces": true, "the_crystal": {"coordination": 6.7, "bond_A": 2.156, "bader_charge_e": 2.69, "anions": ["8 O on 4 cations at 2.23 Å, -1.34 e"]}, "layers_of_cations_from_the_top": {"coordination": [6.1, 6.5, 6.5, 6.5, 6.1], "bond_A": [2.131, 2.152, 2.152, 2.152, 2.131], "bader_charge_e": [2.69, 2.69, 2.69, 2.69, 2.69]}, "spacings_between_them_A": [2.99, 2.971, 2.971, 2.989], "their_changes_from_the_crystal's_percent": [1.1, 0.4, 0.4, 1.1], "each_face's_anions_and_any_foreign_ones_inside": {"top": ["2 O on 3 cations at 2.09 Å, -1.29 e", "4 O on 4 cations at 2.25 Å, -1.33 e", "2 OH on 1 cation at 2.13 Å, -0.71 e", "2 OH on 3 cations at 2.37 Å, -0.72 e", "2 OH2 on 1 cation at 2.43 Å, -0.02 e"], "bottom": ["2 O on 3 cations at 2.09 Å, -1.29 e", "4 O on 4 cations at 2.25 Å, -1.33 e", "2 OH on 1 cation at 2.13 Å, -0.71 e", "2 OH on 3 cations at 2.37 Å, -0.72 e", "2 OH2 on 1 cation at 2.43 Å, -0.02 e"]}, "cell_A": [[7.189, 0.0, 0.0], [3.595, 6.325, 0.0], [0.0, 0.0, 31.6]], "fractional_positions": {"H": "0.7642 0.4682 0.7787; 0.2642 0.4682 0.7787; 0.7800 0.1461 0.7633; 0.2800 0.1461 0.7633; 0.5694 0.1464 0.7633; 0.0694 0.1464 0.7633; 0.9111 0.6740 0.7510; 0.4112 0.6740 0.7510; 0.5057 0.9851 0.2490; 0.0057 0.9851 0.2490; 0.8473 0.5128 0.2367; 0.3473 0.5128 0.2367; 0.1368 0.5130 0.2367; 0.6368 0.5130 0.2367; 0.1528 0.1909 0.2213; 0.6528 0.1909 0.2213", "O": "0.7244 0.0467 0.7604; 0.2244 0.0467 0.7604; 0.3171 0.3616 0.7571; 0.8171 0.3616 0.7571; 0.9212 0.6534 0.7208; 0.4212 0.6534 0.7208; 0.4553 0.0847 0.6978; 0.9553 0.0847 0.6978; 0.0859 0.3235 0.6694; 0.5859 0.3235 0.6694; 0.1358 0.7244 0.6607; 0.6358 0.7244 0.6607; 0.2648 0.9661 0.6221; 0.7648 0.9661 0.6221; 0.3008 0.3940 0.6115; 0.8008 0.3940 0.6115; 0.9351 0.6257 0.5756; 0.4351 0.6257 0.5756; 0.4723 0.0514 0.5656; 0.9723 0.0514 0.5656; 0.6052 0.2857 0.5282; 0.1052 0.2857 0.5282; 0.6411 0.7137 0.5185; 0.1411 0.7137 0.5185; 0.2752 0.9454 0.4814; 0.7752 0.9454 0.4814; 0.8114 0.3733 0.4717; 0.3114 0.3733 0.4717; 0.4443 0.6076 0.4344; 0.9443 0.6076 0.4344; 0.4814 0.0334 0.4244; 0.9814 0.0334 0.4244; 0.6157 0.2651 0.3885; 0.1157 0.2651 0.3885; 0.6517 0.6930 0.3779; 0.1517 0.6930 0.3779; 0.2808 0.9346 0.3393; 0.7808 0.9346 0.3393; 0.3306 0.3356 0.3306; 0.8306 0.3356 0.3306; 0.9613 0.5744 0.3022; 0.4613 0.5744 0.3022; 0.4955 0.0057 0.2792; 0.9955 0.0057 0.2792; 0.0996 0.2975 0.2429; 0.5996 0.2975 0.2429; 0.6923 0.6124 0.2396; 0.1923 0.6124 0.2396", "Zr": "0.7814 0.4324 0.6911; 0.2814 0.4324 0.6911; 0.2729 0.9496 0.6861; 0.7729 0.9496 0.6861; 0.1202 0.7556 0.5949; 0.6202 0.7556 0.5949; 0.6160 0.2637 0.5931; 0.1160 0.2637 0.5931; 0.4592 0.0772 0.5006; 0.9592 0.0772 0.5006; 0.4570 0.5818 0.4994; 0.9570 0.5818 0.4994; 0.8006 0.3954 0.4069; 0.3006 0.3954 0.4069; 0.2964 0.9035 0.4051; 0.7964 0.9035 0.4051; 0.1439 0.7095 0.3139; 0.6439 0.7095 0.3139; 0.1351 0.2267 0.3089; 0.6351 0.2267 0.3089"}}, "run_times": ["a crystal's r²SCAN+rVV10 relaxation in VASP, with steps from PET-MAD, 2 runs (12 atoms): 274 to 305 s each on 16 vCPUs (AMD EPYC).", "a search of the faces with the learned potential PET-MAD, 5 runs (60 to 84 atoms): 182 to 1,348 s each on 16 vCPUs (AMD EPYC, Intel Xeon).", "a film's r²SCAN+rVV10 relaxation in VASP, with steps from PET-MAD, 6 runs (60 to 84 atoms): 859 to 2,010 s each on 16 vCPUs (AMD EPYC, Intel Xeon).", "relaxations with the learned potential PET-MAD, 6 runs (60 to 84 atoms): 54 to 81 s each on 8 vCPUs (AMD EPYC, Intel Xeon).", "a film's single points in VASP, in r²SCAN+rVV10, r²SCAN, PBEsol and the LDA, with Bader's charges by critic2, 2 runs (60 to 84 atoms): 1,473 to 1,479 s each on 16 vCPUs (AMD EPYC, Intel Xeon).", "a film's one-shot HSE06 single point in VASP, after one in r²SCAN+rVV10 (84 atoms): 1,020 s on 32 vCPUs (AMD EPYC).", "a crystal's single points in VASP, in r²SCAN+rVV10, r²SCAN, PBEsol and the LDA, with Bader's charges by critic2 (12 atoms): 263 s on 8 vCPUs (AMD EPYC).", "a crystal's one-shot HSE06 single point in VASP, after one in r²SCAN+rVV10, 3 runs (12 atoms): 183 to 312 s each on 8 vCPUs (AMD EPYC).", "a crystal's single points in VASP, in r²SCAN+rVV10, r²SCAN, PBEsol and the LDA, with Bader's charges by critic2, 2 runs (12 atoms): 155 to 179 s each on 16 vCPUs (AMD EPYC).", "a film's one-shot HSE06 single point in VASP, after one in r²SCAN+rVV10 (60 atoms): 1,284 s on 16 vCPUs (AMD EPYC).", "a molecule's r²SCAN+rVV10 relaxation in VASP, and its single points in the other functionals (3 atoms): 457 s on 16 vCPUs (AMD EPYC)."]}